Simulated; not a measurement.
{"fragment": "SiHN(C(CH3)(NCH3))(CH3)", "formula": "SiC4H10N2", "face": "Ni(111)", "about": "Part of a network of reactions for the thermal atomic layer deposition of Ni on itself. The slab was cut from the crystal at rev-vdW-DF2's lattice (a = 3.497 Å), and is 6.1 Å thick, with its lowest 50% of atoms held. It's a magnet in rev-vdW-DF2, with up to 0.7 μB on an atom, and the learned potentials that proposed its structures take no spin. In rev-vdW-DF2's tests of this slab with Cl, CO and an adatom, a finer k-mesh than the energies' moved an energy of adsorption by up to 0.01 eV (0.8%), a wider cell (where the site was the same) by 0.007 eV (0.4%), and more held layers by 0.01 eV (0.6%), where the percentages are of those energies' mean size. r²SCAN+rVV10 makes the clean slab a stronger magnet than rev-vdW-DF2 does (0.81 μB an atom against 0.65), and can stand apart on it: counted from CH₄ and H₂, it puts a C atom 0.48 eV higher, against at most 0.13 on the pure metals without spin.", "method": "Plane-wave PAW DFT. rev-vdW-DF2 made the structures and vibrations, from starts that learned potentials proposed, and r²SCAN+rVV10, optB88-vdW and RPBE are single points on those structures. optB88-vdW is close kin to rev-vdW-DF2, so their agreement shows little, and RPBE has no dispersion, so it binds large fragments too weakly. A star marks what is adsorbed. Each fragment is alone in its cell on a clean face, where a film that grows is crowded and rough. Energies are electronic, with no zero-point energy unless they say so. The slab is Ni64, with its lowest 32 atoms held, in a cell of 0.85 nm² by 25 Å, with a dipole correction. Its k-mesh is 2×2 shifted for structures and 3×3 shifted for energies, which are extrapolated from a Gaussian smearing of 0.2 eV. Each energy had a search for lower electronic states. rev-vdW-DF2's also tested for a magnet, and the other methods have spin only where it found one. Free molecules and solids were relaxed in rev-vdW-DF2 too, in cells and meshes of their own, and each method has one cutoff for them and the slab. Atoms count as bonded within 1.22 times the sum of their covalent radii plus 0.1 Å, and hollows of different stacking aren't told apart. Wavenumbers are with the slab held still, so by the reduced mass the stretch of a bond to one of its atoms is too low, by up to about half where that atom is much the lighter.", "search": "The learned potential PET-MAD relaxed 112 starts, which were made by docking it at random sites. It then tried 96 changes to the lowest. Another learned potential relaxed 144 more starts. DFT relaxed 5 of the proposed structures.", "known_errors": ["Against 9 binding energies of H, O and small molecules on Ru, Rh and Ir, derived from measurements, the mean absolute error was 0.33 eV (29% of the mean size) in rev-vdW-DF2, 0.49 (43%) in r²SCAN+rVV10, 0.33 (29%) in optB88-vdW and 0.29 (25%) in RPBE. In rev-vdW-DF2, all of them were too strong. RPBE's error is mostly that of NH₃ and two alkanes, which it binds too weakly or not at all. In rev-vdW-DF2, 7 differences between them of over 0.2 eV (0.61 on average) were 25% off, and 100% had the right sign. So rev-vdW-DF2 missed our pass mark (0.2 eV and 25%, with differences under 50% off and 85% right in sign). Trends between faces are barely tested. No measured case had a halogen, a precursor or a large ligand, or was on Mo or a compound.", "A random 75 early fragments were searched again, about three times as hard and from another seed. In rev-vdW-DF2 that found a state over 0.1 eV lower (3% of a mean formation energy) in 6 of them, by at most 0.8 eV. The larger ones among them had had about 50 to 65 starts on PET-MAD, where later ones have 112."], "first_starts_that_became_something_else_on_PET-MAD": {"SiN(C(CH3)(NCH3))(CH3)* + H*": 29, "[CH3][N]1[Si]2[N]([CH3])[C]12[CH3]* + H*": 4, "cyclo[C(CH3)(NCH3)N(CH3)SiH]*": 2, "[CH3][N]1[SiH]2[N]([CH3])[C]12[CH3]*": 1}, "formation_energy_eV": {"reaction": "4 CH4(g) + 2 NH3(g) + SiH4(g) → SiHN(C(CH3)(NCH3))(CH3)* + 8 H2(g)", "rev-vdW-DF2": 2.01, "r²SCAN+rVV10": 2.38, "optB88-vdW": 1.95, "RPBE": 4.69, "range": "2.74 eV, 99% of their mean size (0.43 eV without RPBE)", "signs": "agree"}, "in_rev-vdW-DF2": {"bonded": "N to 1 Ni (×2); Si to 3 Ni", "bonds_to_the_slab_Å": {"N5–Ni(s)": [1.95], "N11–Ni(s)": [2.12], "Si16–Ni(s)": [2.16, 2.17, 2.51]}, "own_bonds_Å": {"C1–N5": 1.47, "N5–C6": 1.31, "C6–C7": 1.5, "C6–N11": 1.4, "N11–C12": 1.48, "N11–Si16": 1.92, "Si16–H17": 1.51}, "bader_charge_e": 0.35, "bader_charges_e": {"C1": 0.31, "N5": -1.1, "C6": 0.97, "C7": 0.02, "N11": -1.3, "C12": 0.29, "Si16": 1.61}, "work_function_eV": {"clean": 5.33, "with_it": 3.51}, "d_band_centre_of_the_bonded_atoms_when_clean_eV": -1.46, "moment_of_the_cell_μB": {"clean": 41.45, "with_it": 40.06}, "largest_move_of_a_slab_atom_Å": 0.2, "wavenumbers_cm-1": "49 77 99 105 139 167 186 213 224 260 281 283 347 374 411 417 431 507 540 614 746 797 937 998 1012 1075 1092 1099 1107 1133 1269 1351 1372 1396 1402 1414 1422 1431 1442 1457 1547 2023 2890 2901 2943 2950 2967 2978 2982 3004 3078", "poses_and_their_eV_above_it_on_the_structures_mesh": [["N to 1 Ni (×2); Si to 3 Ni", 0.0], ["N to 2 Ni; C to 1 Ni; N to 1 Ni; Si to 3 Ni", 0.0], ["N to 1 Ni; Si to 4 Ni; H to 1 Ni", 0.09], ["N to 2 Ni; C to 1 Ni; N to 1 Ni; Si to 4 Ni", 0.11]], "structure_Å": "C1 0.00 0.00 2.83; H2 -0.35 0.18 3.86; H3 -0.09 0.95 2.28; H4 1.07 -0.28 2.84; N5 -0.81 -1.01 2.14; C6 -1.24 -2.04 2.82; C7 -0.75 -2.38 4.20; H8 -1.55 -2.30 4.95; H9 0.09 -1.75 4.50; H10 -0.40 -3.43 4.21; N11 -2.20 -2.88 2.25; C12 -2.48 -4.15 2.95; H13 -2.81 -3.98 3.99; H14 -3.30 -4.66 2.41; H15 -1.60 -4.81 2.93; Si16 -3.82 -2.00 1.71; H17 -4.37 -1.72 3.09; Ni(s) -0.93 -0.83 0.20; Ni(s) -2.15 -3.02 0.13; Ni(s) -4.69 -3.04 0.01; Ni(s) -3.40 -0.76 -0.01"}, "run_times": ["a search for a fragment's poses with the learned potential PET-MAD (81 atoms): 606 s on 16 vCPUs (Intel Xeon).", "relaxations with a learned potential, and not DFT (81 atoms): 28 s on one shared H100.", "rev-vdW-DF2 relaxation of a slab, 6 runs (64 to 81 atoms): 78 to 618 s each on 16 vCPUs (AMD EPYC, Intel Xeon).", "rev-vdW-DF2 single point on a slab, with a search for lower electronic states, 4 runs (64 to 81 atoms): 123 to 341 s each on 16 vCPUs (AMD EPYC, Intel Xeon).", "r²SCAN+rVV10 single point on a slab, with a search for lower electronic states, 2 runs (64 to 81 atoms): 479 to 859 s each on 16 vCPUs (AMD EPYC).", "optB88-vdW single point on a slab, with a search for lower electronic states, 2 runs (64 to 81 atoms): 188 to 463 s each on 16 vCPUs (AMD EPYC, Intel Xeon).", "RPBE single point on a slab, with a search for lower electronic states, 2 runs (64 to 81 atoms): 187 to 197 s each on 16 vCPUs (AMD EPYC, Intel Xeon).", "rev-vdW-DF2 force constants of an adsorbate by finite differences in the DFT code, 3 runs (81 atoms): 692 to 6,545 s each on 16 vCPUs (AMD EPYC, Intel Xeon)."]}